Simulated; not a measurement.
{"formula": "LiMnPO4", "space_group": "Cmcm", "property": "magnetic ordering temperature, exchange couplings and magnons", "method": {"name": "r²SCAN+U (U = 1.7 eV on Mn) fit to collinear orders' energies, with a classical Monte Carlo", "program": "The DFT code and UppASD 6.0.2", "known_error": "On oxides and fluorides with a U it was mostly too low, and came within a quarter of the measured ordering temperature for 7 of 9 in our first test but only 1 of 11 in a second, where it gave 0.1 to 2 times the measured one, and it was far too high for a ferromagnetic iodide."}, "notes": ["These values belong to the calculated collinear order, which may well not be the real one, and another order would have others.", "The couplings are from the energies of collinear orders, with the relaxed crystal held. 15 runs were made, in cells of up to 28 atoms. The k-meshes have 30 to 60 points.", "The model leaves out anisotropy, which can hold a collinear order against a small gain.", "The Curie–Weiss temperature is much rougher than an ordering temperature, and can have the wrong sign where couplings compete.", "A coupling's neighbours are the number of such pairs that an atom of its first site has, on average.", "With the same couplings, quantum spins S would have mean-field and Curie–Weiss temperatures (S + 1)/S times as large as these classical ones.", "With a U the couplings and magnons may still be too strong. Classical spins order too low, which can hide that in the temperature.", "The remaining notes are on the crystal's structure and ground state.", "In our tests on oxides of divalent Mn or Ni, the gap in r²SCAN with a U was mostly too narrow, by up to 1.8 eV.", "r²SCAN+U can choose the wrong magnetic order, or give one to a crystal that really has none."], "caution": "Some of these results are doubtful; see the notes after them.", "structure": {"cell": {"a": 5.59, "b": 8.386, "c": 6.227}, "sites": [["Li", "4c", 0, 0.3354, 0.25], ["Mn", "4a", 0, 0, 0], ["P", "4c", 0, 0.6459, 0.25], ["O", "8f", 0, 0.2521, 0.5473], ["O", "8g", 0.2214, 0.5316, 0.25]], "relaxed_in": "r²SCAN+U (U = 1.7 eV on Mn)", "starting_structure": "a calculated one from the Materials Cloud three-dimensional crystals database, as copied in the data set Massive Atomic Diversity"}, "values": {"neel_temperature_K": null, "mean_field_temperature_K": null, "curie_weiss_temperature_K": -70, "model_keeps_the_order": false, "magnon_bandwidth_meV": null, "mean_spins_with_what_they_induce_μB": {"Mn": 5.0}, "chief_couplings": [{"pair": "Mn–Mn", "distance_Å": 3.11, "neighbours": 2, "spins": "opposed", "J_meV": -6.21}, {"pair": "Mn–Mn", "distance_Å": 5.04, "neighbours": 4, "spins": "parallel", "J_meV": 0.09}, {"pair": "Mn–Mn", "distance_Å": 5.59, "neighbours": 2, "spins": "parallel", "J_meV": -0.96}, {"pair": "Mn–Mn", "distance_Å": 5.92, "neighbours": 8, "spins": "opposed", "J_meV": -0.42}, {"pair": "Mn–Mn", "distance_Å": 6.23, "neighbours": 2, "spins": "parallel", "J_meV": -0.07}, {"pair": "Mn–Mn", "distance_Å": 6.4, "neighbours": 4, "spins": "opposed", "J_meV": -0.16}]}, "measured": ["Measured on LiMnPO4 (orthorhombic, Pnma): Curie-Weiss temperature -80 K.", "Measured on LiMnPO4 (Pnma): Curie-Weiss temperature -65 K (give or take 5, from the magnetic susceptibility, on a single crystal)."], "ground_state": {"method": "r²SCAN+U", "program": "dft", "energy_above_hull_meV_per_atom": 17, "magnetic_order": "antiferromagnetic"}, "notes_on_the_results": {"notes": ["They are fitted to E = −Σ J e·e over pairs of unit vectors, so a positive J favours parallel spins. There are 6 couplings, out to 6.4 Å, which take in those of longer bonds. The fit misses the energies by 0.00 meV per spin, where those energies span 16 meV per spin.", "All of one atom's couplings add up to: Mn +14.7 meV. In such a sum each counts as positive where it favours this order. In the model, parallel spins lie 16 meV per spin above this order, with the structure held.", "Cooled in UppASD, the model ends in a spiral or canted state, 0.11 meV per spin below this order. That gain is 1.4% of the cooled state's energy. In that state the Mn–Mn pairs at 5.59 Å that are parallel in this order have a mean cosine of 0.00, and the Mn–Mn pairs at 5.92 Å that are opposed in this order have a mean cosine of −0.71.", "In a classical Monte Carlo (UppASD) the cooled state orders at 25 K, against 57 K in mean field. Since that state isn't the collinear order that was calculated, neither of its temperatures is given as a value.", "The remaining notes are on the crystal's structure and ground state.", "The crystal lies 17 meV per atom above another structure of this formula, a measured one (COD 9011037) in space group Pnma."]}, "run_times": {"this_property": ["r²SCAN+U single point, 10 runs (spin-polarised): from 14 s (14 atoms, 60 k-points) to 34 s (28 atoms, 32 k-points) on 4 vCPUs (AMD EPYC), summing to 4.0 min.", "r²SCAN+U single point, 5 runs (28 atoms, 36 k-points, spin-polarised): 7 to 12 s each on 16 vCPUs (AMD EPYC), summing to 45 s.", "UppASD, classical Heisenberg Monte Carlo temperature scan with the model's ground state (2 spins and 22 couplings per cell, supercells of some thousands of spins): 22 s on 16 vCPUs (AMD EPYC).", "Together these used 34 vCPU-minutes."]}}